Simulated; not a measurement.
{"formula": "CrPd3Au", "space_group": "C2/c", "property": "magnetic moments under pressure", "method": {"name": "r²SCAN, from cells of slightly less and more volume with the shape and atoms relaxed, at 0 K", "program": "dft", "known_error": "In our tests of r²SCAN on three strongly magnetic metals, the net moment's fall with pressure was within 12% of the measured one in two of them, but three times too small in YFe₂, and in 29 crystals whose d ln m/d ln V was 1 or more, another meta-GGA found no magnetic order in half, and typically differed by a factor of two in the rest."}, "notes": ["The values leave out spin–orbit coupling.", "The remaining notes are on the crystal's structure and ground state.", "r²SCAN puts the magnetic metals Cr, Fe and Co too low in energy beside many of their compounds, so one that has been made can seem unstable, most of all where that element is among its competing phases.", "A non-collinear magnetic order, of which none was calculated, may be lower.", "r²SCAN can give a metal moments that are too large, or that the real one lacks, and can choose the wrong order."], "values": {"log_moment_slope_with_log_volume": 0.54, "hydrostatic_bulk_modulus_GPa": 162}, "structure": {"cell": {"a": 4.819, "b": 13.966, "c": 4.82, "beta": 108.9}, "sites": [["Cr", "4e", 0, 0.1479, 0.25], ["Pd", "4e", 0, 0.5513, 0.25], ["Pd", "4e", 0, 0.75, 0.25], ["Pd", "4e", 0, 0.9499, 0.25], ["Au", "4e", 0, 0.3497, 0.25]], "relaxed_in": "r²SCAN", "starting_structure": "a calculated one from the Alexandria database"}, "ground_state": {"method": "r²SCAN", "program": "dft", "energy_above_hull_meV_per_atom": 15, "magnetic_order": "antiferromagnetic"}, "notes_on_the_results": {"notes": ["With 2% less and more volume (steps of 0.02 in ln V), and the shape and atoms relaxed, in the same magnetic order, the pressure changes by +3.42 and −3.07 GPa, which is a bulk modulus of 162 GPa. Each 1% of volume changes a by 0.32%, b by 0.34% and c by 0.32%, and the angles too.", "The integral of the spin density's size, which is 0.83 μB per atom, changes by −1.09% when squeezed and by +1.05% when stretched, so d ln m/d ln V is 0.54."]}, "run_times": {"this_property": ["r²SCAN relaxation in a fixed cell, 11 runs (40 atoms, 162 k-points, spin-polarised): from 1.8 min (2 steps) to 7.6 min (3 steps) on 16 vCPUs, summing to 46 min."]}}